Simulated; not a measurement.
{"material": "amorphous Fe₄₉Co₂₇Ta₁₈B₆", "nominal_atomic_percent": {"B": 6.0, "Co": 27.0, "Fe": 49.0, "Ta": 18.0}, "how_its_cells_were_made": "The learned potential PET-OMat-S 1.0 cooled 4 melts of about 100 atoms (starting temperature 3600 to 4200 K) at 99 to 110 K/ps, with its pressure corrected to DFT's, to 45% of their starting temperature, and then to 300 K in a few ps. VASP, in r²SCAN at one k-point, with collinear spin from a ferromagnetic start, then relaxed each glass's atoms and volume at 0 K. So fast a quench leaves more disorder than a real glass has, and the composition may really crystallise or unmix.", "cell": "Number 2 of 4. One cell's values scatter about the glass's.", "atoms_in_the_cell": {"B": 6, "Co": 28, "Fe": 50, "Ta": 18}, "structure": {"method": "A learned potential's quench, relaxed in r²SCAN by VASP.", "cubic_cell_side_angstrom": 10.792, "positions_angstrom": {"B": [[1.5, 0.73, 5.08], [8.47, 0.62, 0.75], [9.96, 2.37, 8.1], [2.76, 3.7, 9.73], [5.49, 10.01, 9.04], [4.5, 6.94, 3.21]], "Co": [[9.51, 6.76, 0.98], [10.36, 5.96, 7.25], [9.65, 1.74, 10.26], [9.2, 6.34, 3.36], [0.86, 2.88, 9.62], [5.58, 4.96, 3.08], [7.97, 5.61, 7.89], [2.13, 10.7, 1.87], [0.09, 3.79, 2.99], [3.77, 7.68, 0.18], [6.37, 3.2, 6.83], [2.66, 2.29, 8.32], [9.88, 4.2, 8.91], [0.96, 7.54, 8.43], [3.23, 5.73, 2.16], [0.59, 9.69, 7.86], [7.83, 4.95, 2.03], [0.05, 7.63, 5.42], [2.46, 2.34, 5.84], [4.47, 8.3, 4.74], [5.5, 6.73, 1.4], [7.9, 4.94, 10.32], [8.25, 9.51, 0.35], [0.68, 2.02, 1.14], [0.87, 3.79, 7.1], [4.06, 5.71, 4.79], [4.01, 10.42, 0.49], [3.75, 5.24, 10.48]], "Fe": [[5.29, 7.97, 8.8], [8.58, 6.26, 5.64], [1.33, 5.16, 9.09], [1.8, 8.98, 0.18], [6.69, 0.16, 1.98], [0.18, 0.52, 3.25], [4.4, 6.95, 6.71], [0.61, 1.29, 7.31], [10.69, 5.19, 4.97], [4.84, 9.1, 2.49], [4.51, 1.74, 6.87], [3.11, 6.78, 8.8], [1.84, 6.05, 6.55], [2.15, 7.01, 4.3], [9.34, 8.24, 7.39], [2.13, 4.38, 4.65], [8.55, 1.68, 6.53], [9.11, 3.98, 6.65], [8.87, 10.16, 2.65], [5.02, 9.85, 6.91], [6.47, 0.82, 7.83], [5.67, 5.58, 8.73], [2.66, 0.18, 7.14], [4.12, 3.51, 1.87], [7.58, 2.64, 0.55], [8.44, 0.76, 4.38], [2.92, 2.0, 0.33], [6.16, 5.29, 6.03], [5.93, 4.49, 0.61], [8.67, 8.51, 4.6], [0.75, 5.96, 2.58], [6.81, 0.51, 10.18], [6.43, 2.68, 2.67], [1.3, 6.65, 0.28], [9.9, 6.36, 9.5], [6.47, 9.64, 4.31], [5.33, 1.82, 0.61], [6.55, 6.82, 4.12], [7.4, 9.42, 8.64], [5.82, 9.0, 0.12], [2.68, 8.09, 2.25], [10.49, 10.66, 0.88], [4.47, 1.01, 2.58], [1.88, 4.17, 0.91], [1.81, 9.57, 4.11], [4.2, 0.71, 9.15], [7.81, 10.19, 6.31], [6.28, 1.18, 5.22], [3.3, 9.31, 8.97], [9.28, 0.17, 8.35]], "Ta": [[10.17, 8.78, 10.04], [10.11, 4.35, 0.6], [7.52, 7.27, 9.85], [2.2, 2.18, 3.16], [7.83, 3.81, 4.47], [3.86, 0.1, 4.76], [3.63, 4.41, 7.25], [2.43, 8.6, 6.45], [9.17, 2.11, 2.35], [10.64, 2.45, 5.08], [4.68, 3.16, 4.65], [6.8, 7.84, 6.6], [10.42, 10.23, 5.62], [0.03, 8.53, 2.48], [5.02, 3.1, 9.34], [7.56, 8.01, 2.11], [1.43, 0.38, 9.79], [7.83, 2.82, 8.79]]}}, "density": {"method": "The volume that VASP's r²SCAN gave after the learned potential's quench.", "known_error": "Against 31 measured amorphous metals it was 3% high on average, and its root-mean-square error in a change was 9%.", "g_per_cm3": 10.3}}